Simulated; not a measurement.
{"formula": "LiMgAlH6", "space_group": "P321", "property": "refractive index and optical absorption", "method": {"name": "r²SCAN by independent particles, moved to HSE06's gap, without excitons, local fields, phonons or spin–orbit coupling", "program": "dft", "known_error": "In our tests on 54 crystals with direct gaps over 1.2 eV, it missed the refractive index measured below the gap by 3% on average, while Abbe numbers were about a quarter too high, and absorption near the edge was often only half the measured."}, "notes": ["Coordinates of k are in the reciprocal axes of the conventional cell.", "The remaining notes are on the crystal's structure and ground state.", "The gap in r²SCAN is typically 20 to 30% too narrow, by our tests."], "structure": {"cell": {"a": 7.949, "c": 4.348}, "sites": [["Li", "3e", 0.2955, 0, 0], ["Mg", "3f", 0.6374, 0, 0.5], ["Al", "1b", 0, 0, 0.5], ["Al", "2d", "1/3", "2/3", 0.0034], ["H", "6g", 0.0941, 0.8852, 0.2812], ["H", "6g", 0.127, 0.5461, 0.2294], ["H", "6g", 0.2222, 0.7625, 0.7789]], "relaxed_in": "r²SCAN", "starting_structure": "a calculated one from the Materials Project"}, "values": {"refractive_index_at_long_wavelengths": 1.89, "electronic_permittivity": 3.56, "refractive_index_at_589_nm": 1.94, "refractive_index_at_589_nm_by_polarisation": {"across c": 1.95, "along c": 1.92}, "birefringence_at_long_wavelengths": 0.026, "birefringence_at_589_nm": 0.029, "abbe_number": 26, "onset_of_direct_absorption_at_1_per_μm_eV": 5.23, "onset_above_band_gap_eV": 0.69, "onset_of_direct_absorption_at_10_per_μm_eV": 5.76, "direct_absorption_at_589_nm_per_μm": 0, "efficiency_of_an_ideal_solar_cell_0.5_μm_thick_by_direct_absorption_percent": 0.0}, "ground_state": {"method": "r²SCAN", "program": "dft", "energy_above_hull_meV_per_atom": 0, "magnetic_order": "none"}, "notes_on_the_results": {"notes": ["Every transition is moved up by 0.50 eV, which makes the least direct gap 4.76 eV, as in HSE06. The band gap in HSE06 is 4.54 eV, and without phonons nothing is absorbed between the two.", "The transition across r²SCAN's least direct gap, at a point near k = (0.03, 0, 0.01), is weak: its Kane energy 2|p|²/m is 0.03 eV, as a mean over polarisations (0.05 across c and 0.00 along c). That is summed over the 2 transitions within about 0.03 eV of the lowest. The first transition at that point whose mean Kane energy is 1 eV or more lies 1.57 eV higher.", "Direct absorption that is under 1 per μm, but can still matter in a thick piece, begins at the least direct gap of 4.76 eV.", "Some polarisation reaches 1 per μm at 5.10 eV, and at 5.53 eV all of them do, a spread of 0.43 eV. By axis, it is first reached at 5.10 eV across c and 5.53 eV along c.", "Up to 12 eV, the mean ε₂, smoothed, has a peak of 8.7 at 7.4 eV.", "The onsets share the error of HSE06's gap. In our tests on crystals other than halides to which it gave 4 to 6 eV, HSE06 missed 14 measured band gaps by 0.4 eV on average, nearly always too narrow, and 28 edges of absorption by as much, either way."]}, "run_times": {"this_property": ["HSE06 single point with band energies (27 atoms, 36 k-points, bands at 4 k-points): 22 s on 16 vCPUs (AMD EPYC).", "r²SCAN single point with independent-particle optics, 2 runs (27 atoms, 84 k-points): 14 s (1 k-point for the optics, 40 empty bands) and 5.4 min (62 empty bands) on 4 vCPUs (AMD EPYC).", "Together these used 28 vCPU-minutes."]}}